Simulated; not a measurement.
{"formula": "Tl2CrTi2S6", "space_group": "P-1", "property": "orbital make-up of the electronic states", "method": {"name": "r²SCAN, with Löwdin's projections of the states", "program": "our DFT code", "known_error": "In our tests on 61 crystals, our DFT code and VASP agreed within 0.05 eV on a centre and 1 point on a share nine times in ten, but another choice of orbitals often changes a share by 10 to 60% of itself, and typically moves a centre by 0.1 eV, or by 0.3 for an early metal's d and 0.7 for a metal's p."}, "notes": ["Our DFT code projects the states on free atoms' orbitals, made orthogonal by Löwdin's method, and our own script averages over energy, so counts and shares are approximate.", "A shell's centre is the mean energy of the middle 80% of its filled states, over all its element's atoms, and its marks are the means around their 10% and 90% points. Its count includes its share of the bonds, so a formally empty shell has one too.", "Energies are from the valence-band top, and states are counted down to −17 eV. A shell may have gaps between its marks, so its centre is a mean and needn't be a level. Weight in a distant band can pull a mark far out, and the centre too.", "The shares of the highest filled and the lowest empty state are means over any states that are degenerate with them. Those within 0.3 eV can differ, since a flatter band nearby can outweigh that state.", "The rest of the states lies in shells that aren't named, such as most elements' outer s, or in no orbital, as between the atoms. Most metals' empty p shells aren't projected on, so their neighbours' counts and shares take in part of that weight.", "These states are calculated without spin–orbit coupling, which would split Tl 6p.", "The remaining notes are on the crystal's structure and ground state.", "r²SCAN can choose the wrong magnetic order, or give one to a crystal that really has none."], "caution": "The crystal's structure or ground state is in some doubt; see the notes after the results.", "structure": {"cell": {"a": 6.058, "b": 6.107, "c": 7.883, "alpha": 74.1, "beta": 82.84, "gamma": 60.44}, "sites": [["Tl", "2i", 0.3319, 0.8276, 0.4954], ["Cr", "1a", 0, 0, 0], ["Ti", "2i", 0.3478, 0.308, 0.0002], ["S", "2i", 0.0019, 0.2678, 0.1764], ["S", "2i", 0.3198, 0.0705, 0.8104], ["S", "2i", 0.3314, 0.6058, 0.1759]], "relaxed_in": "r²SCAN", "starting_structure": "a calculated one from the Alexandria database"}, "values": {"filled_shells": {"Tl 6s": {"electrons_per_atom": 1.8, "centre_eV": -5.47, "lower_mark_eV": -7.3, "upper_mark_eV": -2.2}, "Tl 6p": {"electrons_per_atom": 0.9, "centre_eV": null, "lower_mark_eV": null, "upper_mark_eV": -2.3}, "Cr 3d": {"electrons_per_atom": 4.7, "centre_eV": -2.85, "lower_mark_eV": -5.9, "upper_mark_eV": -1.3}, "Ti 3d": {"electrons_per_atom": 2.6, "centre_eV": -3.18, "lower_mark_eV": null, "upper_mark_eV": -0.3}, "S 3p": {"electrons_per_atom": 4.7, "centre_eV": -3.47, "lower_mark_eV": -5.4, "upper_mark_eV": -1.6}}, "shares_within_0.3_eV_of_the_valence_band_top_percent": {"Ti 3d": 77, "S 3p": 13, "Cr 3d": 4, "Tl 6p": 2, "the rest": 3}, "shares_within_0.3_eV_of_the_conduction_band_bottom_percent": {"Ti 3d": 68, "Cr 3d": 11, "S 3p": 10, "Tl 6p": 5, "the rest": 5}, "shares_of_the_highest_filled_state_percent": {"Ti 3d": 80, "S 3p": 16, "Tl 6p": 1, "Tl 6s": 1, "the rest": 2}, "shares_of_the_lowest_empty_state_percent": {"Ti 3d": 67, "Cr 3d": 16, "S 3p": 8, "Tl 6p": 3, "the rest": 6}}, "ground_state": {"method": "r²SCAN", "program": "our DFT code", "energy_above_hull_meV_per_atom": 17, "magnetic_order": "antiferromagnetic", "kind_of_order_is_decided_in_this_method": false}, "notes_on_the_results": {"notes": ["Part of Tl 6p lies far down, among the s bands, which pull its lower mark down to −13.5 eV, and can pull its centre too, which comes out at −6.25 eV, so neither is given as a value.", "Part of Ti 3d lies far down, among the s bands, which pull its lower mark down to −8.0 eV, so that isn't given as a value.", "The remaining notes are on the crystal's structure and ground state.", "The crystal's relaxation began in space group C2/m with 11 atoms in the primitive cell, and didn't keep that symmetry.", "The magnetic order is undecided, since the orders that were compared may have ended in different structures or states.", "Against the structure on which the magnetic orders were first compared, the lowest one's relaxation strains the crystal by up to 1.5% and shifts atoms by up to 0.12 Å.", "Calculated moments can open a gap as narrow as this crystal's in one that is really a metal, as r²SCAN's do in TaSe₂, though a real gap may also be wider."]}, "run_times": {"this_property": ["Our DFT code, r²SCAN single point with density of states (22 atoms, 60 k-points, 432-point k-mesh for the density of states, spin-polarised): 9.1 min on 16 vCPUs (Intel Xeon)."]}}